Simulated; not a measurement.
{"formula": "Ag2ZnSiTe4", "space_group": "I-42m", "property": "spin–orbit splittings at the band edges", "method": {"name": "r²SCAN with spin–orbit coupling", "program": "dft", "known_error": "In our tests on 11 semiconductors with no atom heavier than tellurium, r²SCAN's split-off energies were typically 5% under the measured ones (in Carrier and Wei, arXiv:cond-mat/0403409), while its gaps are usually too narrow, and its spin splittings have had only one test against measurement (Sakano et al., arXiv:1205.3005)."}, "notes": ["The bands, and so the gap, were made self-consistent with spin–orbit coupling, with no atom moved.", "The remaining notes are on the crystal's structure and ground state.", "The ground state's two gaps alone don't show whether spin–orbit coupling has inverted the bands.", "r²SCAN+rVV10 puts Cu's and Ag's filled d levels too high, so such a compound's gap is typically 0.6 to 1.1 eV too narrow, and can close.", "With spin–orbit coupling a gap in r²SCAN+rVV10 is usually too narrow, unless the bands are inverted, so it needn't be nearer the real one than the gap without."], "caution": "Some of these results are doubtful; see the notes after them.", "values": {"r²SCAN_gap_without_the_coupling_eV": 0.52, "r²SCAN_gap_with_the_coupling_eV": 0.32, "valence_top_at": "Γ", "conduction_bottom_at": "Γ", "valence_spin_splitting_meV": 0, "valence_spin_splitting_coefficient_α_eV_Å": 0.25, "conduction_spin_splitting_meV": 0, "conduction_spin_splitting_coefficient_α_eV_Å": 0.08}, "structure": {"cell": {"a": 6.047, "c": 12.875}, "sites": [["Ag", "4d", 0, 0.5, 0.25], ["Zn", "2a", 0, 0, 0], ["Si", "2b", 0, 0, 0.5], ["Te", "8i", 0.2402, 0.2402, 0.3837]], "relaxed_in": "r²SCAN+rVV10", "starting_structure": "a guess, made by putting other elements into a structure that a learned potential had relaxed, and scaling its cell"}, "ground_state": {"method": "r²SCAN+rVV10", "program": "dft", "energy_above_hull_meV_per_atom": 33, "magnetic_order": "none"}, "notes_on_the_results": {"notes": ["In so narrow a gap the coupling may have inverted the bands, which this calculation doesn't check.", "r²SCAN's gap with the coupling, 0.32 eV, is well under HSE06's with spin–orbit coupling, 0.72, which can make the spin splittings many times too large.", "Without the coupling, the valence edge at Γ has three levels within 542 meV. With it, the second pair of levels there lies 222 meV lower than the first, and the third 925 meV lower. The closest fit to one threefold level has a split-off energy of 638 meV. That doesn't count as a value, since levels so far apart may be unrelated, and fit by chance.", "Without the coupling, the conduction edge isn't a threefold level that lies clear of the other bands, so it gets no split-off energy.", "Spins at the valence edge: the band's two branches lie within 1 meV of each other. Near Γ they part by 2αk, with a linear coefficient α of 0.25 eV Å across [0 0 1] and next to nothing along it. The two branches carry next to no spin.", "Spins at the conduction edge: the band's two branches lie within 1 meV of each other. Near Γ they part by 2αk, with a linear coefficient α of 0.08 eV Å across [0 0 1] and next to nothing along it. The spins turn the opposite way to k as k goes round the point, in Dresselhaus's pattern. Their component along any one axis makes up at most 50% of their squared length, with each direction of k weighted by its splitting squared. By the same measure, Rashba's pattern makes up 0%."]}, "run_times": {"this_property": ["r²SCAN single point, 2 runs (8 atoms): 12 s (36 k-points) and 18 s (144 k-points) on 4 vCPUs (Intel Xeon).", "r²SCAN single point with band energies, 2 runs (8 atoms, 5×5×5 k-mesh): 16 s (bands at 3 k-points) and 39 s (bands at 70 k-points) on 4 vCPUs (Intel Xeon).", "r²SCAN+SOC single point with band energies (8 atoms, 75 k-points, with a search for the band edges over many further k-points): 32 s on 16 vCPUs (AMD EPYC).", "Together these used 14 vCPU-minutes."]}}